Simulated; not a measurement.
{"formula": "BaCaAs2O7", "space_group": "P-1", "property": "Seebeck coefficient against doping and temperature", "of": {"carriers": "holes"}, "method": {"name": "Boltzmann equation at a constant relaxation time, on HSE06's bands with spin–orbit coupling, as our own script fitted them to its levels and r²SCAN's", "program": "The DFT code and BoltzTraP2 26.3.1", "known_error": "In our only tests with gaps over 1 eV in r²SCAN, on three oxides and TiCoSb, whose gaps reach 2.2 eV, it fell short of all 14 measured coefficients, typically by a third."}, "notes": ["BoltzTraP2 interpolated the bands from 177 k-points that symmetry leaves distinct, and misses further points near the edges by about 1 meV.", "Each mass is that of one parabolic band with as many holes and the same conductivity or Seebeck coefficient.", "The values without an axis are for grains of all orientations side by side. In so low a symmetry the axes are the conductivity's principal ones, which are found anew at each doping and temperature.", "While one sign of carrier conducts, the coefficient depends on how the relaxation time changes with energy, and not on its length. The second set of values has scattering in proportion to the density of states, which in doped crystals missed measurements by more, nearly always falling short, and sometimes had the wrong sign.", "Doping only moves the Fermi level in the static crystal's bands, which is crude at 10²¹ per cm³. Phonon drag and polarons are left out, and whether the crystal can be so doped or so heated isn't calculated.", "The remaining notes are on the crystal's structure and ground state.", "The gap in r²SCAN is typically 20 to 30% too narrow, by our tests."], "caution": "Some of these results are doubtful; see the notes after them.", "structure": {"cell": {"a": 5.942, "b": 7.29, "c": 7.833, "alpha": 101.17, "beta": 90.28, "gamma": 95.83}, "sites": [["Ba", "2i", 0.22, 0.2685, 0.4336], ["Ca", "2i", 0.195, 0.1611, 0.8966], ["As", "2i", 0.2844, 0.6661, 0.8946], ["As", "2i", 0.3, 0.7704, 0.3112], ["O", "2i", 0.0824, 0.9013, 0.321], ["O", "2i", 0.0892, 0.8181, 0.8868], ["O", "2i", 0.2212, 0.4514, 0.7776], ["O", "2i", 0.2705, 0.6132, 0.1075], ["O", "2i", 0.2817, 0.6375, 0.462], ["O", "2i", 0.4499, 0.1015, 0.681], ["O", "2i", 0.4549, 0.233, 0.1254]], "relaxed_in": "r²SCAN", "starting_structure": "a guess, made by putting other elements into another crystal's structure, and relaxing or resizing it with learned potentials"}, "values": {"net_doping_per_cm3": [1e+18, 1e+19, 1e+20, 1e+21], "seebeck_coefficient_microvolt_per_K": {"300 K": [747, 549, 351, 157], "600 K": [801, 602, 404, 205], "900 K": [835, 637, 438, 240]}, "seebeck_coefficient_with_scattering_by_density_of_states_microvolt_per_K": {"300 K": [710, 512, 314, 120], "600 K": [777, 579, 380, 184], "900 K": [816, 618, 419, 222]}, "seebeck_coefficient_by_axis_microvolt_per_K": {"best conducting": {"300 K": [743, 544, 346, 151], "600 K": [791, 593, 394, 194], "900 K": [822, 623, 425, 226]}, "second": {"300 K": [749, 550, 353, 162], "600 K": [810, 612, 414, 216], "900 K": [843, 645, 447, 248]}, "third": {"300 K": [802, 603, 405, 203], "600 K": [852, 654, 455, 256], "900 K": [900, 702, 504, 307]}}, "conductivity_over_relaxation_time_1e18_per_ohm_m_s": {"300 K": [0.0032, 0.032, 0.32, 2.9], "600 K": [0.0021, 0.021, 0.2, 1.9], "900 K": [0.0015, 0.015, 0.15, 1.4]}, "conductivity_over_relaxation_time_by_axis_1e18_per_ohm_m_s": {"best conducting": {"300 K": [0.0067, 0.067, 0.67, 5.9], "600 K": [0.0041, 0.041, 0.4, 3.6], "900 K": [0.0027, 0.027, 0.27, 2.5]}, "second": {"300 K": [0.0025, 0.025, 0.25, 2.2], "600 K": [0.0017, 0.017, 0.17, 1.6], "900 K": [0.0013, 0.013, 0.12, 1.2]}, "third": {"300 K": [0.00047, 0.0047, 0.047, 0.51], "600 K": [0.00044, 0.0044, 0.044, 0.44], "900 K": [0.00042, 0.0042, 0.042, 0.41]}}, "fermi_level_below_the_valence_band_top_eV": {"300 K": [-0.17, -0.11, -0.05, 0.02], "600 K": [-0.4, -0.28, -0.16, -0.03], "900 K": [-0.64, -0.46, -0.28, -0.1]}, "conductivity_mass_in_electron_masses": {"300 K": [8.7, 8.7, 8.8, 9.8], "600 K": [14, 14, 14, 15], "900 K": [19, 19, 19, 21]}, "seebeck_mass_in_electron_masses": {"300 K": [7.1, 7.1, 7.1, 6.5], "600 K": [5.4, 5.4, 5.4, 5.0], "900 K": [4.7, 4.7, 4.7, 4.5]}, "highest_power_factor_over_relaxation_time_1e10_W_per_m_K2_s": {"300 K": 7.2, "600 K": 7.9, "900 K": 7.9}, "doping_at_that_power_factor_per_cm3": {"300 K": 7e+20, "600 K": 1e+21, "900 K": 1e+21}, "seebeck_coefficient_at_that_power_factor_microvolt_per_K": {"300 K": 182, "600 K": 205, "900 K": 240}, "gap_of_these_bands_eV": 5.77}, "ground_state": {"method": "r²SCAN", "program": "dft", "energy_above_hull_meV_per_atom": 0, "magnetic_order": "none"}, "notes_on_the_results": {"notes": ["The holes are so heavy that they may hop rather than move in bands, which the calculation assumes.", "The bands are r²SCAN's, corrected by a fit to HSE06's own levels at 37 k-points. Near the edges the fit misses a point that is left out of it by about 3 meV, on average.", "The bands have a gap of 5.77 eV, against a gap of 4.56 eV in r²SCAN with spin–orbit coupling.", "Within 0.3 eV of their top, the valence bands have maxima at the zone-boundary point k = (0, 0.5, −0.5) (one valley), at the zone-boundary point k = (0, 0.5, 0) (one valley, 0.04 eV lower) and at the zone-boundary point k = (0, 0, 0.5) (one valley, 0.19 eV lower). Here k is in the reciprocal axes of the conventional cell. Valleys with a barrier of under 15 meV between them count as one.", "The highest power factor is sought among the dopings of 10¹⁷ to 10²¹ per cm³ that give the coefficient the carriers' own sign, and leave the Fermi level within 0.5 eV of the gap. At 600 and 900 K it is still rising at one of those limits."]}, "run_times": {"this_property": ["r²SCAN+SOC single point with band energies, 6 runs (22 atoms, 36 k-points): from 30 s (bands at 7 k-points) to 83 s (bands at 71 k-points) on 16 vCPUs, summing to 5.5 min.", "Gaussian-process model of a hybrid's correction to the bands, 3 runs: 1 to 2 s each on 4 vCPUs (AMD EPYC), summing to 4 s.", "HSE06+SOC single point with band energies, 3 runs (22 atoms, 12 k-points, light settings): from 64 s (bands at 9 k-points) to 2.8 min (bands at 12 k-points) on 32 vCPUs, summing to 6.2 min.", "BoltzTraP2, band interpolation and Boltzmann transport (22 atoms, 20 bands, 177 irreducible k-points): 9 s on 4 vCPUs (AMD EPYC).", "BoltzTraP2, band interpolation and search for valleys (22 atoms, 20 bands, 177 irreducible k-points): 4 s on 4 vCPUs (AMD EPYC).", "Together these used 4.8 vCPU-hours."]}}